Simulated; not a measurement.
{"title": "Selective deposition: binding and first reactions of Hf(NMe₂)₄ [tetrakis(dimethylamido)hafnium] on bare β-Mo₂N(001)", "notation": "A star marks what is bound to the surface. NMe₂ is dimethylamido.", "series": [{"series": "Selective deposition: Hf(NMe₂)₄ [tetrakis(dimethylamido)hafnium] on each surface", "what_changes": "the surface"}, {"series": "Selective deposition: each precursor on bare β-Mo₂N(001)", "what_changes": "the precursor"}], "method": {"slab": "The slab was cut from the bulk crystal, with 4 atomic layers. The lowest 2 are held at the bulk's places. The best arrangements from annealing with the learned potential PET-MAD-S were at most 0.01 eV lower in DFT. For this record DFT relaxed all but the 48 held atoms of the slab's 96 (Mo₆₄N₃₂), in a periodic cell of 12.01 by 12.01 Å at 90° (1.44 nm²) that is 27.5 Å high.", "dft": "Plane-wave PAW DFT, with a cutoff of 510 eV (around which the plane waves fade out), a 3×3 mesh of k-points centred on Γ, Gaussian smearing of 0.2 eV and a dipole correction. Each gas is one molecule in a box, at the same cutoff. Structures were converged on r²SCAN+rVV10's own forces, to 0.03 eV/Å unless a doubt says otherwise, by our optimiser, in which a learned potential only chooses the next point. Each energy is then a single point with a search for lower electronic states, magnetic ones included. The values in optB88-vdW, rev-vdW-DF2 and RPBE are such single points on r²SCAN+rVV10's structures, and not those methods' own minima or saddles. RPBE has no dispersion term, so can put a state that dispersion binds, as it does a large adsorbed molecule, far too high.", "search_for_poses": "Poses of the whole molecule were proposed by the learned potential PET-MAD-S 1.6.0 and another learned potential, from 240 starts and by brief heating. DFT relaxed 6 of the lowest. The bound state is the lowest that stayed whole, of those and of the reactions' own starts, and a lower one may exist.", "search_for_reactions": "The sorts of reaction were chosen by rule, from the molecule's groups and the face's sites. Each was searched with the potential PET-MAD (PET-MAD-S 1.6, learned from r²SCAN without spin), with D3(BJ) added, from many docked starts at a few sites of each kind and from the lowest poses, by climbing from half-made bonds and by driving them. DFT followed the likeliest paths of the likeliest sorts, going by their tops and by how firmly their products are held. A product is its own path's, and a lower one may lie at another site. A saddle has a negative curvature in DFT, and was followed down on both sides. No barrier was searched for between the gas, the bound state and a path's own start. A lower path, or another reaction altogether, may exist.", "warnings": "The optimiser's points go through the program's interface for dynamics, which can warn of a trajectory's energy whenever the search jumps to an unrelated structure. A real change of electronic state at a given structure shows against its single point, and is then listed as a doubt.", "states": "All of these are r²SCAN+rVV10's, unless a key names another method. An atom's number is its place in the cell, and a bonded neighbour is any atom within about 1.3 times the sum of the covalent radii, which at a saddle can be a mere contact. Energies count from the surface before the step, with any arriving gas far away. An imaginary wavenumber is from DFT's curvature along a direction that the optimiser's model gave, so its size is a lower limit. Atoms' moments are Hirshfeld's. Where a molecule has no bound empty level, its LUMO is a state of its box. A d band's centre is taken from 10 eV below the Fermi level to 5 eV above. The dipole is the whole cell's, and is positive where its positive end is on top. Lists of vibrations hold the other atoms still, and so can give a smaller imaginary one. Positions are those of the molecule and the atoms that hold it, with the vacuum along +z."}, "known_errors": ["This method's transition states missed our check against measurements: r²SCAN+rVV10 put 18 of 19, mostly of small molecules on silicon and metals, lower against the gas than experiments do, and was off by 0.38 eV on average (76% of their mean size, or 3.7 decades in a rate at 250 °C), and rev-vdW-DF2 by 0.30 eV (59%). A second check judged r²SCAN+rVV10's mean errors by pass marks that we fixed beforehand. Its measurements are mostly of small molecules, and its desorptions mostly of weakly bound ones, near 200 K. The 55 free-energy barriers to desorption from metals were 22% off, mostly too high, which passes, but is no better than guessing one value for all (rev-vdW-DF2 was 30% off, mostly too low, and misses). Without Au and Ag r²SCAN+rVV10's error is 32%, which would miss. The 31 on bare oxides and graphite were 18% off, which passes (rev-vdW-DF2 was 29% off, and misses). The 20 prefactors of desorption were 1.5 decades off, mostly too high, which only just passes, but is no better than guessing one value for all. The 16 free-energy barriers to a first reaction on metals were 26% off, mostly too low, which misses (rev-vdW-DF2 was 26% off, mostly too low, and misses). The 14 free-energy barriers to a layer's decomposition on metals were 51% off, mostly too high, which misses, and is no better than guessing one value for all (rev-vdW-DF2 was 50% off, and misses). The worst was four times too high, in a perfect layer that left its fragments no free site, and 3 more layers gave no value. The 10 chances that a precursor reacts at a collision were 4.2 decades off, too high in 8, which misses, and is no better than guessing one value for all (rev-vdW-DF2 was 4.0 decades off, too high in 8, and misses). About half of those references are our estimates from the dose that saturates a face, whereas the calculation is for its best site. The 12 chances that H₂ or CH₄ reacts at a collision with a metal were 1.6 decades off, too high in 12, which passes (rev-vdW-DF2 was 1.0 decades off, too high in 10, and passes). The 43 full layers' densities were 27% off, which misses. On metals the outcome was right for 42 of 43 molecules that react on heating, and 18 of 27 that leave whole, which misses. Another 5 of its slowest cases hadn't ended. No rate was checked for a precursor of Mo, Ru or Hf, on a native oxide, or for any precursor on a layer.", "In r²SCAN+rVV10, 39 bound states moved by 0.02 eV on average (1% of the binding), and by 0.2 eV at most. The tops of 34 fastest reactions moved by 0.11 eV (11% of the barrier): four were lower by 0.1 to 0.5 eV, and three were higher, the worst by 0.8 and 1.2 eV. Once a slower reaction's top fell by 0.5 eV, which made it the fastest. Both searches share their potentials and their rules for sites, so they can miss the same path.", "Outside the rates, energies are electronic ones, extrapolated to no smearing, with no zero-point, thermal or entropy terms and no spin–orbit coupling. They hold for this slab and coverage, and the slab's size wasn't varied for this case.", "The face is one ideal slab, without steps, defects or impurities other than any that its description names, and it carries one such molecule in each cell.", "These are calculated steps on ideal slabs, and no forecast of whether or where a film grows, even where the methods agree. A rule that we built on such steps called 22 of 50 published cases of selective deposition rightly (44%), where always saying “no selectivity” gets 25.", "The Mo₂N(001) slab isn't in its lowest form. The values here count from the slab as it was prepared, unless they say otherwise."], "doubts": ["Some of these results are doubtful; see the notes after them."], "binding": {"value": {"quantity": "adsorption energy, which is negative where it binds. With its sign turned it's the barrier to desorption, if none lies in the way of adsorption", "eV": {"r²SCAN+rVV10": -4.12, "optB88-vdW": -3.63, "rev-vdW-DF2": -3.51, "RPBE": -0.01}, "agreement": "The slab's 3 methods with dispersion agree on the sign, and span 0.61 eV, or 15% of r²SCAN+rVV10's value."}, "relaxed_poses_above_the_lowest_in_r²SCAN+rVV10_eV": "0.00, 0.00, 0.01, 0.01, 0.07, 0.31. These are the relaxations' own energies, before any search for a lower magnetic state.", "held_by": "1 bond between its Hf and the face's N and 3 bonds between its N and the face's Mo", "shortest_distances_Å": {"its Hf to the face's N": 2.29, "its N to the face's Mo": 2.25}, "its_most_stretched_bond": "Hf–N, by 9%", "states": {"the surface alone": {"bonded_neighbours_Å": {"Mo80": "N84 2.16, N81 2.16, Mo65 2.69, Mo72 2.69", "N84": "Mo96 2.14, Mo89 2.14, Mo80 2.16, Mo75 2.16, Mo51 2.18"}, "bader_charges_e": {"Mo80": 0.62, "N84": -1.52}, "moments_muB": {"cell": 0.0, "Mo80": -0.02, "N84": 0.0}, "work_function_eV": 3.78, "d_band_centres_from_the_fermi_level_eV": {"Mo80": -0.56}, "cell's_moment_by_method_muB": {"r²SCAN+rVV10": 0.0, "rev-vdW-DF2": 0.0, "optB88-vdW": 0.0, "RPBE": 0.0}, "dipole_e_Å": 0.29}, "the free molecule": {"bonded_neighbours_Å": {"Hf97": "N126 2.03, N99 2.03, N108 2.03, N117 2.04"}, "bader_charges_e": {"Hf97": 2.4}, "homo_lumo_gap_eV": {"r²SCAN+rVV10": 4.44}}, "the bound molecule": {"bonded_neighbours_Å": {"Mo80": "N81 2.10, N117 2.30, N84 2.35, Mo65 2.76, Mo72 2.77", "N84": "Mo75 2.09, Mo51 2.13, Mo89 2.21, Mo96 2.21, Mo80 2.35, Hf97 2.29", "Hf97": "N126 2.09, N117 2.13, N108 2.20, N99 2.22, N84 2.29"}, "bader_charges_e": {"Mo80": 0.64, "N84": -1.65, "Hf97": 2.29, "sum over the atoms from the gas": -0.24}, "moments_muB": {"cell": -0.1, "Mo80": 0.0, "N84": 0.0, "Hf97": 0.01}, "work_function_eV": 2.91, "dipole_e_Å": 0.98}}, "vibrations": {"method": "r²SCAN+rVV10, harmonic, with imaginary wavenumbers written as negative", "moving_atoms": "C8H24HfN5", "zero_point_energy_less_the_reactants_eV": 0.09, "wavenumbers_per_cm": [3119, 3100, 3098, 3080, 3059, 3035, 3026, 3022, 3019, 3016, 2993, 2979, 2975, 2968, 2963, 2939, 2938, 2927, 2919, 2911, 2903, 2889, 2847, 2677, 1533, 1510, 1508, 1491, 1487, 1480, 1479, 1474, 1469, 1468, 1464, 1460, 1455, 1449, 1438, 1438, 1435, 1428, 1428, 1423, 1409, 1407, 1403, 1379, 1264, 1231, 1223, 1220, 1153, 1149, 1147, 1144, 1131, 1118, 1115, 1111, 1096, 1087, 1085, 1073, 1064, 1033, 1030, 1027, 959, 921, 914, 913, 540, 526, 510, 502, 497, 474, 468, 461, 446, 403, 366, 356, 344, 324, 311, 299, 288, 282, 271, 266, 259, 251, 241, 237, 228, 222, 217, 203, 198, 189, 159, 131, 127, 113, 110, 102, 89, 83, 74, 55, 50, 35]}, "positions_Å": "Mo51 2.99 9.02 10.14; Mo65 3.04 12.02 10.32; Mo72 0.00 8.98 10.32; Mo75 4.53 7.48 11.92; Mo80 1.44 10.59 12.05; N81 -0.06 12.06 12.10; N84 3.08 8.93 12.27; Mo89 4.58 10.55 12.16; Mo96 1.44 7.45 12.16; Hf97 2.58 9.41 14.45; C98 2.53 6.20 14.82; N99 1.74 7.35 14.38; C100 0.47 7.28 15.13; H101 3.54 6.23 14.42; H102 2.57 6.13 15.91; H103 2.07 5.25 14.46; H104 -0.02 6.32 14.95; H105 -0.22 8.06 14.81; H106 0.64 7.39 16.21; C107 4.98 11.35 15.17; N108 4.65 10.16 14.37; C109 5.56 9.10 14.83; H110 6.05 11.59 15.06; H111 4.43 12.22 14.82; H112 4.76 11.18 16.23; H113 5.57 9.04 15.92; H114 6.59 9.28 14.48; H115 5.27 8.12 14.42; C116 -0.24 10.77 14.75; N117 1.14 10.96 14.30; C118 1.55 12.32 14.66; H119 -0.65 9.85 14.30; H120 -0.87 11.62 14.44; H121 -0.33 10.67 15.83; H122 2.59 12.50 14.37; H123 0.88 13.08 14.17; H124 1.44 12.53 15.73; C125 1.90 10.30 17.52; N126 2.53 9.45 16.54; C127 3.29 8.43 17.23; H128 1.30 11.09 17.06; H129 1.23 9.73 18.18; H130 2.64 10.79 18.17; H131 3.81 7.77 16.54; H132 4.05 8.87 17.90; H133 2.64 7.80 17.87"}, "notes_on_the_binding": ["In optB88-vdW the atoms' moments differ much from r²SCAN+rVV10's in the surface alone and the bound molecule.", "In rev-vdW-DF2 the atoms' moments differ much from r²SCAN+rVV10's in the surface alone and the bound molecule.", "In RPBE the atoms' moments differ much from r²SCAN+rVV10's in the surface alone and the bound molecule."], "reactions": [{"sort": "scission of one of its C–H bonds on the face's metal atoms", "equation": "Hf(NMe₂)₄ → C₈H₂₃HfN₄* + H*, by C–H scission, on the face's metal atoms", "reacting_bonds": {"where_the_path's_search_began": "at a C bonded to three H and one N, over one Mo atom", "bonds_to_break": ["C118–H123"], "pairs_that_the_search_drew_together": ["H123–Mo94", "C118–Mo94"]}, "outcome": "One saddle was found on the path.", "doubts": ["Some of these results are doubtful; see the notes after them."], "values": [{"quantity": "barrier, from the bound molecule to the highest saddle", "eV": {"r²SCAN+rVV10": 0.6, "optB88-vdW": 0.63, "rev-vdW-DF2": 0.59, "RPBE": 0.69}, "agreement": "The slab's 3 methods with dispersion span 0.04 eV, or 7% of r²SCAN+rVV10's value."}, {"quantity": "energy of the highest saddle, from the reactants apart", "eV": {"r²SCAN+rVV10": -3.52, "optB88-vdW": -3.0, "rev-vdW-DF2": -2.93, "RPBE": 0.68}, "agreement": "The slab's 3 methods with dispersion agree on the sign, and span 0.59 eV, or 17% of r²SCAN+rVV10's value. RPBE, without dispersion, has the opposite sign to r²SCAN+rVV10."}, {"quantity": "reaction energy with all the products on the surface, from the reactants apart", "eV": {"r²SCAN+rVV10": -4.35, "optB88-vdW": -3.8, "rev-vdW-DF2": -3.72, "RPBE": -0.06}, "agreement": "The slab's 3 methods with dispersion agree on the sign, and span 0.63 eV, or 14% of r²SCAN+rVV10's value. RPBE, without dispersion, has the same sign as r²SCAN+rVV10."}], "notes": ["In optB88-vdW the atoms' moments differ much from r²SCAN+rVV10's in the surface before the step, the path's start, the saddle and the path's end.", "In rev-vdW-DF2 the atoms' moments differ much from r²SCAN+rVV10's in the surface before the step, the path's start, the saddle and the path's end.", "In RPBE the atoms' moments differ much from r²SCAN+rVV10's in the surface before the step, the path's start, the saddle and the path's end."], "states": [{"state": "the path's start", "is": "a minimum", "energy_eV": -4.13, "lengths_Å": {"C118–H123": 1.12, "H123–Mo94": 2.26, "C118–Mo94": 2.89}, "bonded_neighbours_Å": {"Mo94": "N57 2.01, N82 2.13, N81 2.21", "C118": "H122 1.09, H124 1.10, H123 1.12, N117 1.46", "H123": "C118 1.12"}, "bader_charges_e": {"Mo94": 0.93, "C118": 0.31, "H123": -0.05, "sum over the atoms from the gas": -0.24}, "moments_muB": {"cell": -0.36, "Mo94": 0.0, "C118": 0.0, "H123": 0.0}, "work_function_eV": 2.91, "dipole_e_Å": 0.99, "other_bonds_since_the_reactants": "Mo80–N117, N84–Hf97, Mo89–N108 and Mo96–N99 formed"}, {"state": "the saddle", "is": "a saddle", "energy_eV": -3.52, "lengths_Å": {"C118–H123": 1.6, "H123–Mo94": 1.77, "C118–Mo94": 2.43}, "imaginary_wavenumber_per_cm": 1026, "bonded_neighbours_Å": {"Mo94": "H123 1.77, N57 2.08, N82 2.13, N81 2.23, C118 2.43", "C118": "H122 1.09, H124 1.09, N117 1.46, Mo94 2.43", "H123": "Mo94 1.77"}, "bader_charges_e": {"Mo94": 1.03, "C118": 0.16, "H123": -0.18, "sum over the atoms from the gas": -0.52}, "moments_muB": {"cell": -0.25, "Mo94": 0.02, "C118": 0.0, "H123": 0.0}, "work_function_eV": 2.99, "dipole_e_Å": 0.92, "other_bonds_since_the_reactants": "Mo80–N117, N84–Hf97, Mo89–N108 and Mo96–N99 formed"}, {"state": "the path's end", "is": "a minimum", "energy_eV": -4.35, "lengths_Å": {"C118–H123": 2.8, "H123–Mo94": 1.9, "C118–Mo94": 2.28}, "bonded_neighbours_Å": {"Mo94": "H123 1.90, N57 2.08, N82 2.14, N81 2.24, C118 2.28", "C118": "H122 1.09, H124 1.10, N117 1.49, Mo94 2.28", "H123": "Mo94 1.90, Mo77 2.00"}, "bader_charges_e": {"Mo94": 1.2, "C118": 0.01, "H123": -0.43, "sum over the atoms from the gas": -0.97}, "moments_muB": {"cell": -0.23, "Mo94": 0.02, "C118": 0.0, "H123": 0.0}, "work_function_eV": 3.06, "dipole_e_Å": 0.87, "other_bonds_since_the_reactants": "Mo77–H123, Mo80–N117, N84–Hf97, Mo89–N108 and Mo96–N99 formed"}], "vibrations_at_its_top": {"method": "r²SCAN+rVV10, harmonic, with imaginary wavenumbers written as negative", "moving_atoms": "C8H24HfMoN5", "zero_point_energy_less_the_reactants_eV": -0.06, "wavenumbers_per_cm": [3111, 3089, 3087, 3076, 3074, 3049, 3031, 3024, 3023, 3007, 3002, 2994, 2981, 2967, 2964, 2941, 2933, 2931, 2929, 2914, 2905, 2877, 2850, 1808, 1509, 1499, 1492, 1487, 1481, 1475, 1470, 1466, 1466, 1464, 1458, 1454, 1452, 1440, 1437, 1435, 1433, 1425, 1424, 1407, 1406, 1393, 1262, 1260, 1226, 1221, 1164, 1153, 1149, 1146, 1143, 1133, 1120, 1115, 1102, 1096, 1087, 1081, 1072, 1038, 1031, 1017, 965, 918, 912, 908, 766, 683, 545, 527, 514, 498, 493, 482, 475, 462, 452, 392, 376, 361, 334, 309, 295, 289, 276, 275, 268, 263, 260, 250, 242, 238, 237, 227, 218, 207, 205, 199, 197, 163, 158, 148, 134, 117, 112, 108, 99, 87, 71, 64, 58, 52, -1027]}, "positions_Å": {"the saddle": "N57 1.50 1.50 10.05; Mo80 1.44 -1.39 12.01; N81 -0.07 0.02 12.01; N82 3.05 3.03 12.40; N84 3.08 -3.09 12.28; Mo89 4.58 -1.49 12.14; Mo94 1.54 1.56 12.13; Mo96 1.43 -4.54 12.16; Hf97 2.55 -2.51 14.42; C98 2.38 -5.75 14.85; N99 1.66 -4.56 14.40; C100 0.37 -4.57 15.11; H101 3.41 -5.77 14.46; H102 2.40 -5.83 15.94; H103 1.89 -6.67 14.48; H104 -0.16 -5.51 14.91; H105 -0.27 -3.76 14.76; H106 0.52 -4.46 16.19; C107 5.09 -0.74 15.16; N108 4.64 -1.88 14.34; C109 5.38 -3.05 14.82; H110 6.17 -0.59 15.03; H111 4.60 0.18 14.85; H112 4.88 -0.92 16.22; H113 5.32 -3.14 15.92; H114 6.44 -3.02 14.52; H115 4.97 -3.99 14.39; C116 -0.14 -0.96 14.75; N117 1.22 -0.86 14.20; C118 1.69 0.51 14.32; H119 -0.62 -1.88 14.41; H120 -0.75 -0.10 14.44; H121 -0.13 -0.98 15.85; H122 2.78 0.56 14.28; H123 0.73 1.63 13.70; H124 1.36 0.96 15.26; C125 2.13 -1.24 17.35; N126 2.49 -2.36 16.51; C127 3.00 -3.43 17.34; H128 1.81 -0.39 16.76; H129 1.32 -1.50 18.05; H130 2.98 -0.92 17.97; H131 3.38 -4.27 16.75; H132 3.83 -3.09 17.98; H133 2.22 -3.83 18.02", "the path's end": "N57 1.50 1.49 10.09; Mo77 -1.44 1.55 11.95; Mo80 1.45 -1.41 11.98; N81 -0.05 0.01 11.99; N82 3.06 3.04 12.42; N84 3.08 -3.08 12.27; Mo89 4.60 -1.50 12.14; Mo94 1.50 1.60 12.16; Mo96 1.43 -4.53 12.16; Hf97 2.57 -2.51 14.43; C98 2.33 -5.75 14.86; N99 1.65 -4.54 14.40; C100 0.35 -4.51 15.10; H101 3.36 -5.80 14.48; H102 2.34 -5.81 15.96; H103 1.81 -6.66 14.51; H104 -0.22 -5.42 14.88; H105 -0.25 -3.66 14.76; H106 0.49 -4.43 16.19; C107 5.19 -0.83 15.17; N108 4.68 -1.92 14.34; C109 5.35 -3.14 14.80; H110 6.27 -0.72 15.02; H111 4.73 0.12 14.89; H112 4.99 -1.02 16.23; H113 5.27 -3.25 15.89; H114 6.41 -3.16 14.51; H115 4.90 -4.05 14.35; C116 -0.06 -0.88 14.72; N117 1.29 -0.87 14.14; C118 1.84 0.51 14.14; H119 -0.62 -1.77 14.38; H120 -0.61 0.02 14.41; H121 -0.03 -0.91 15.81; H122 2.91 0.47 14.32; H123 0.01 2.35 13.07; H124 1.39 1.08 14.97; C125 2.24 -1.13 17.27; N126 2.51 -2.33 16.50; C127 2.93 -3.38 17.40; H128 2.00 -0.29 16.62; H129 1.40 -1.28 17.97; H130 3.10 -0.84 17.88; H131 3.24 -4.28 16.86; H132 3.79 -3.07 18.03; H133 2.13 -3.68 18.10"}, "notes_on_the_results": {"doubts": ["The program warned of the electronic state or energy of the path's end (unconfirmed state)."]}}, {"sort": "scission of its Hf–NMe₂ bond", "equation": "Hf(NMe₂)₄ → Hf(NMe₂)₃* + NMe₂*", "reacting_bonds": {"where_the_path's_search_began": "with only the ligand brought to a Mo atom bonded to three N", "bonds_to_break": ["Hf97–N117"], "pairs_that_the_search_drew_together": ["N117–Mo94"]}, "outcome": "One saddle was found on the path.", "doubts": ["Some of these results are doubtful; see the notes after them."], "values": [{"quantity": "barrier, from the bound molecule to the highest saddle", "eV": {"r²SCAN+rVV10": 0.71, "optB88-vdW": 0.73, "rev-vdW-DF2": 0.69, "RPBE": 0.72}, "agreement": "The slab's 3 methods with dispersion span 0.04 eV, or 6% of r²SCAN+rVV10's value."}, {"quantity": "energy of the highest saddle, from the reactants apart", "eV": {"r²SCAN+rVV10": -3.41, "optB88-vdW": -2.89, "rev-vdW-DF2": -2.82, "RPBE": 0.71}, "agreement": "The slab's 3 methods with dispersion agree on the sign, and span 0.59 eV, or 17% of r²SCAN+rVV10's value. RPBE, without dispersion, has the opposite sign to r²SCAN+rVV10."}, {"quantity": "reaction energy with all the products on the surface, from the reactants apart", "eV": {"r²SCAN+rVV10": -3.66, "optB88-vdW": -3.12, "rev-vdW-DF2": -3.06, "RPBE": 0.44}, "agreement": "The slab's 3 methods with dispersion agree on the sign, and span 0.60 eV, or 16% of r²SCAN+rVV10's value. RPBE, without dispersion, has the opposite sign to r²SCAN+rVV10."}], "notes": ["In optB88-vdW the atoms' moments differ much from r²SCAN+rVV10's in the surface before the step, the path's start, the saddle and the path's end.", "In rev-vdW-DF2 the atoms' moments differ much from r²SCAN+rVV10's in the surface before the step, the path's start, the saddle and the path's end.", "In RPBE the atoms' moments differ much from r²SCAN+rVV10's in the surface before the step, the path's start, the saddle and the path's end."], "states": [{"state": "the saddle", "is": "a saddle", "energy_eV": -3.41, "lengths_Å": {"Hf97–N117": 3.47, "N117–Mo94": 2.13}, "imaginary_wavenumber_per_cm": 145, "bonded_neighbours_Å": {"Mo94": "N81 2.09, N57 2.11, N117 2.13, N82 2.31, Hf97 3.15", "Hf97": "N99 2.04, N126 2.16, N108 2.17, C125 2.73, Mo80 3.07, Mo94 3.15", "N117": "C116 1.44, C118 1.46, Mo94 2.13"}, "bader_charges_e": {"Mo94": 1.0, "Hf97": 1.98, "N117": -1.17, "sum over the atoms from the gas": -0.42}, "moments_muB": {"cell": 0.54, "Mo94": -0.04, "Hf97": 0.05, "N117": -0.01}, "work_function_eV": 2.87, "dipole_e_Å": 1.01, "other_bonds_since_the_reactants": "Mo73–N126, Mo80–Hf97 and Mo89–N108 formed"}, {"state": "the path's end", "is": "a minimum", "energy_eV": -3.66, "lengths_Å": {"Hf97–N117": 3.93, "N117–Mo94": 2.3}, "bonded_neighbours_Å": {"Mo94": "N81 2.07, N57 2.09, N117 2.30, N82 2.38, Hf97 3.16", "Hf97": "N99 2.05, N126 2.14, N108 2.17, C125 2.73, Mo80 3.08, Mo94 3.16", "N117": "C116 1.46, C118 1.47, Mo77 2.25, Mo94 2.30"}, "bader_charges_e": {"Mo94": 0.89, "Hf97": 1.96, "N117": -1.15, "sum over the atoms from the gas": -0.46}, "moments_muB": {"cell": 0.2, "Mo94": -0.07, "Hf97": 0.03, "N117": 0.0}, "work_function_eV": 2.89, "dipole_e_Å": 1.0, "other_bonds_since_the_reactants": "Mo73–N126, Mo77–N117, Mo80–Hf97, Mo89–N108 and Mo94–Hf97 formed"}], "notes_on_the_results": {"doubts": ["At the saddle none of the step's own bonds is clearly forming or breaking: each is either well beyond a bond's length or little changed by the unstable mode, in which N117 moves most. So it's either a very loose saddle or that of another motion on the way, such as a group's turning. Values that rest on it are this path's, and a better path may lie lower.", "The program warned of the electronic state or energy of the path's start (unconfirmed state).", "The program warned of the electronic state or energy of the saddle (unconfirmed state)."]}}], "other_sorts_that_were_searched": [{"sort": "scission of one of its C–H bonds at the face's N", "equation": "Hf(NMe₂)₄ → C₈H₂₃HfN₄* + H*, by C–H scission, with the H going to the face's N", "outcome": "The potential ranked it behind those above, so DFT didn't follow it."}], "rates": {"about": "Rates are by transition-state theory, from each named method's energies on r²SCAN+rVV10's structures, with a value for each temperature. The spread is the range of the methods' logarithms. rev-vdW-DF2 and optB88-vdW are close kin, so their agreement shows little. Gases are ideal, with their translation, rigid rotation, symmetry number and spin. Calculated vibrations are r²SCAN+rVV10's harmonic ones, of the whole molecule and of the surface's light atoms that it engages. A small imaginary one counts as real, and any under 50 cm⁻¹ is raised to that. Estimated vibrations come from a rule of ours, which turns a gas's rigid motions into soft vibrations and is fitted to calculated ones, so their prefactors are only typical ones. On 919 calculated states, most of them outside that fit, it misses the free energy's thermal part by 12% on average (about 13-fold in a rate at 280 °C), and by far more with bulky ligands, so it's shifted to match a like calculated state where there is one. Every site is taken to cover 0.2 nm², to match the calculated one, to ignore its neighbours and to trap each molecule that strikes it while it's empty. Desorption follows from that by detailed balance. “At once” marks a constant over kT/h, about 10¹³ s⁻¹, where this theory fails and no spread is given. A reaction's rate is how fast an unreacted site is converted for good, if that were its only reaction. A product can fall back until its by-product leaves, or until a further step uses it up, which is assumed to take a second. Only the time that a site spends unreacted is counted, so a rate can exceed that step's. An H atom that splits off an arriving molecule on a metal is assumed not to return. The rate includes the wait for a molecule, so it can't exceed the collisions, and methods that all reach that limit may still differ on the barrier. Tunnelling, other conformers and a weakly bound molecule's free gliding are left out, so the spread isn't the whole error. These are single steps on an ideal face, and not rates of growth.", "celsius": [150, 250, 350, 450], "gas_pressure_Pa": 10, "log10_collisions_with_a_site_per_second": [4.1, 4.1, 4.0, 4.0], "the_whole_molecule": {"vibrations": "calculated", "entropy_of_adsorption_J_per_mol_K_at_250_C_and_1_bar": -302, "desorption": {"log10_prefactor_per_second_at_250_C": 23.6, "arrhenius_activation_energy_eV_at_250_C": {"r²SCAN+rVV10": 4.05, "rev-vdW-DF2": 3.44, "optB88-vdW": 3.55}, "log10_rate_constant_per_second": {"r²SCAN+rVV10": [-24.6, -15.4, -9.1, -4.6], "rev-vdW-DF2": [-17.3, -9.5, -4.2, -0.4], "optB88-vdW": [-18.7, -10.6, -5.1, -1.2], "spread": [7.3, 5.9, 4.9, 4.2]}}, "log10_share_of_sites_taken_if_it_did_not_react": {"r²SCAN+rVV10": [0.0, 0.0, 0.0, 0.0], "rev-vdW-DF2": [0.0, 0.0, 0.0, 0.0], "optB88-vdW": [0.0, 0.0, 0.0, 0.0], "spread": [0.0, 0.0, 0.0, 0.0]}}, "reactions": [{"equation": "Hf(NMe₂)₄ → C₈H₂₃HfN₄* + H*, by C–H scission, on the face's metal atoms", "note": "By r²SCAN+rVV10 at 250 °C its H could return within a second, so its rate holds only if that H is carried off.", "vibrations": "calculated", "over_its_transition_state_from_the_bound_molecule": {"log10_prefactor_per_second_at_250_C": 12.8, "arrhenius_activation_energy_eV_at_250_C": {"r²SCAN+rVV10": 0.48, "rev-vdW-DF2": 0.47, "optB88-vdW": 0.51}, "log10_rate_constant_per_second": {"r²SCAN+rVV10": [7.0, 8.1, 8.9, 9.4], "rev-vdW-DF2": [7.2, 8.2, 9.0, 9.5], "optB88-vdW": [6.7, 7.9, 8.7, 9.2], "spread": [0.5, 0.3, 0.3, 0.3]}}, "log10_reverse_rate_constant_per_second": {"r²SCAN+rVV10": [2.8, 4.8, 6.1, 7.1], "rev-vdW-DF2": [3.2, 5.1, 6.4, 7.3], "optB88-vdW": [3.1, 5.0, 6.3, 7.3], "spread": [0.4, 0.3, 0.3, 0.2]}, "log10_chance_that_a_colliding_molecule_reacts_before_it_leaves": {"r²SCAN+rVV10": [0.0, 0.0, 0.0, 0.0], "rev-vdW-DF2": [0.0, 0.0, 0.0, 0.0], "optB88-vdW": [0.0, 0.0, 0.0, 0.0], "spread": [0.0, 0.0, 0.0, 0.0]}, "log10_rate_per_site_per_second_if_it_were_the_only_reaction": {"r²SCAN+rVV10": [4.1, 4.1, 4.0, 4.0], "rev-vdW-DF2": [4.1, 4.1, 4.0, 4.0], "optB88-vdW": [4.1, 4.1, 4.0, 4.0], "spread": [0.0, 0.0, 0.0, 0.0]}}, {"equation": "Hf(NMe₂)₄ → Hf(NMe₂)₃* + NMe₂*", "note": "By r²SCAN+rVV10 at 150 °C its product mostly falls back, so its rate rests on the assumed further step, and would be higher if that is quicker, as when its parts move apart on the metal or one of them desorbs.", "vibrations": "calculated and estimated", "over_its_transition_state_from_the_bound_molecule": {"log10_prefactor_per_second_at_250_C": 12.8, "log10_rate_constant_per_second": {"r²SCAN+rVV10": [4.5, 6.1, 7.2, 8.0], "rev-vdW-DF2": [4.8, 6.3, 7.4, 8.1], "optB88-vdW": [4.3, 5.9, 7.0, 7.8], "spread": [0.5, 0.4, 0.4, 0.3]}}, "log10_rate_per_site_per_second_if_it_were_the_only_reaction": {"r²SCAN+rVV10": [-4.6, -3.8, -3.2, -2.8], "rev-vdW-DF2": [-4.4, -3.6, -3.1, -2.7], "optB88-vdW": [-5.0, -4.1, -3.5, -3.1], "spread": [0.6, 0.5, 0.4, 0.4]}}]}, "notes_on_the_results": {"doubts": ["In r²SCAN+rVV10 this slab is slightly lower with weak magnetic moments, which may be an artefact of the functional."]}, "run_times": ["placing of the adsorbate's starts, by geometry alone: 10 s on 4 vCPUs (Intel Xeon).", "relaxations with a learned potential, and not DFT, 2 runs (133 atoms): 2 to 46 s each on one shared H100.", "anneals by molecular dynamics, and relaxations with a learned potential, and not DFT, 3 runs (133 atoms): 30 to 57 s each on one shared H100.", "search for poses with the learned potential PET-MAD-S 1.6.0 and D3 (133 atoms): 1,631 s on 16 vCPUs (Intel Xeon).", "r²SCAN+rVV10 relaxation, with the learned potential PET-MAD choosing the steps, 7 runs (96 to 133 atoms): 326 to 3,026 s each on 16 vCPUs (AMD EPYC, Intel Xeon).", "a run of the DFT code that needed more memory, 4 runs (96 to 133 atoms): 1,581 to 10,232 s each on 16 vCPUs (AMD EPYC, Intel Xeon).", "r²SCAN+rVV10 single point, with a search for lower electronic states, 11 runs (96 to 133 atoms): 2,404 to 14,657 s each on 32 vCPUs (AMD EPYC, Intel Xeon).", "r²SCAN+rVV10 relaxation of a molecule in the DFT code, with the learned potential PET-MAD choosing the steps (37 atoms): 169 s on 16 vCPUs (AMD EPYC).", "r²SCAN+rVV10 single point of a molecule in the DFT code, with a search for lower electronic states (37 atoms): 47 s on 16 vCPUs (AMD EPYC).", "search for the step's paths with the learned potential PET-MAD and D3(BJ), 3 runs (133 atoms): 1,772 to 4,425 s each on 16 vCPUs (AMD EPYC, Intel Xeon).", "r²SCAN+rVV10 search for saddles and their ends in the DFT code, with the learned potential PET-MAD choosing the steps, 4 runs (133 atoms): 3,402 to 45,802 s each on 32 vCPUs (AMD EPYC, Intel Xeon).", "r²SCAN+rVV10 single point, with a search for lower electronic states, 4 runs (133 atoms): 7,056 to 8,601 s each on 16 vCPUs (AMD EPYC).", "r²SCAN+rVV10 relaxation, with the learned potential PET-MAD choosing the steps (133 atoms): 2,873 s on 32 vCPUs (Intel Xeon).", "rev-vdW-DF2 single point of a molecule in the DFT code, with a search for lower electronic states (37 atoms): 23 s on 16 vCPUs (AMD EPYC).", "optB88-vdW single point of a molecule in the DFT code, with a search for lower electronic states (37 atoms): 24 s on 16 vCPUs (AMD EPYC).", "RPBE single point of a molecule in the DFT code, with a search for lower electronic states (37 atoms): 21 s on 16 vCPUs (AMD EPYC).", "rev-vdW-DF2 single point, with a search for lower electronic states, 2 runs (96 to 133 atoms): 333 to 336 s each on 32 vCPUs (AMD EPYC).", "optB88-vdW single point, with a search for lower electronic states, 2 runs (96 to 133 atoms): 283 to 684 s each on 32 vCPUs (AMD EPYC).", "RPBE single point, with a search for lower electronic states, 2 runs (96 to 133 atoms): 268 to 385 s each on 32 vCPUs (AMD EPYC).", "rev-vdW-DF2 single points on 3 structures in the DFT code, with a search for lower electronic states, 2 runs (133 atoms): 925 to 986 s each on 32 vCPUs (AMD EPYC).", "optB88-vdW single points on 3 structures in the DFT code, with a search for lower electronic states, 2 runs (133 atoms): 943 to 2,480 s each on 32 vCPUs (AMD EPYC, Intel Xeon).", "RPBE single points on 3 structures in the DFT code, with a search for lower electronic states, 2 runs (133 atoms): 1,253 to 2,009 s each on 32 vCPUs (Intel Xeon).", "r²SCAN+rVV10 force constants by finite differences in the DFT code, 7 runs (37 to 133 atoms): 840 to 9,720 s each on 16 vCPUs (AMD EPYC, Intel Xeon).", "r²SCAN+rVV10 force constants by finite differences in the DFT code, 9 runs (133 atoms): 6,331 to 21,472 s each on 32 vCPUs (AMD EPYC, Intel Xeon)."]}